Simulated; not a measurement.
{"formula": "K2IrOs3O12", "space_group": "C2", "property": "band gap", "method": {"name": "HSE06, without phonons or spin–orbit coupling", "program": "dft", "known_error": "In our one test on a magnet of a 4d or 5d metal HSE06's gap was about 2 eV wider than the measured one, and in 44 magnetic insulators of 3d metals it missed by 0.7 eV on average."}, "notes": ["Whether the gap is direct is judged in the zone of the magnetic cell, which is twice as large as the crystal's primitive cell and folds its bands.", "HSE06 with spin–orbit coupling isn't set up here for magnets.", "Spin–orbit coupling, which is left out, may change this gap.", "An atomic sphere holds only a third to three quarters of a 4d or 5d ion's spin.", "The remaining notes are on the crystal's structure and ground state.", "Without a U, r²SCAN can turn an insulating oxide or halide with moments into a metal.", "The magnetic orders were compared without spin–orbit coupling, which is strong on Os, and can change which is lowest.", "r²SCAN can give a metal moments that are too large, or that the real one lacks, and can choose the wrong order."], "caution": "Some of these results are doubtful; see the notes after them.", "values": {"band_gap_eV": 0.07, "gap_type": "indirect", "least_direct_gap_eV": 0.18, "band_gap_with_spin_orbit_eV": null, "sizes_of_the_largest_moments_within_atomic_spheres_μB": {"Os": 0.83, "Ir": 0.24, "O": 0.11}}, "structure": {"cell": {"a": 12.228, "b": 7.186, "c": 7.1, "beta": 124.63}, "sites": [["K", "4c", 0.1241, 0, 0.3719], ["Ir", "2a", 0, 0.4519, 0], ["Os", "2b", 0, 0.4501, 0.5], ["Os", "4c", 0.2497, 0.7024, 0.0021], ["O", "4c", 0.0714, 0.4463, 0.3266], ["O", "4c", 0.1214, 0.2504, 0.6792], ["O", "4c", 0.1244, 0.6331, 0.6925], ["O", "4c", 0.1267, 0.2511, 0.0683], ["O", "4c", 0.129, 0.6459, 0.0738], ["O", "4c", 0.1854, 0.9497, 0.9348]], "relaxed_in": "r²SCAN", "starting_structure": "a calculated one from the Alexandria database"}, "ground_state": {"method": "r²SCAN", "program": "dft", "energy_above_hull_meV_per_atom": 39, "band_gap_eV": 0.0, "band_gap_with_spin_orbit_eV": 0.0, "magnetic_order": "antiferromagnetic"}, "notes_on_the_results": {"notes": ["HSE06 can hold up moments and open a false gap in a compound of a 4d or 5d metal that is really a metal, as many ruthenates and molybdates are.", "The remaining notes are on the crystal's structure and ground state.", "The crystal's relaxation began in space group R-3m with 18 atoms in the primitive cell, and didn't keep that symmetry.", "Against the structure on which the magnetic orders were first compared, the lowest one's relaxation shifts atoms by up to 0.34 Å."]}, "run_times": {"this_property": ["HSE06 single point with band energies, 4 runs (36 atoms, 36 k-points, spin-polarised): from 5.0 min (bands at 5 k-points) to 9.4 min (bands at 14 k-points) on 32 vCPUs (Intel Xeon), summing to 27 min.", "PBEsol+U single point, 6 runs (36 atoms, 4 k-points, spin-polarised): 22 to 29 s each on 4 vCPUs (Intel Xeon), summing to 2.5 min.", "PBEsol+U search for the lowest filling of the orbitals (36 atoms, 4 k-points, spin-polarised, light settings): 7.7 min on 4 vCPUs (Intel Xeon).", "Together these used 15 vCPU-hours."]}}